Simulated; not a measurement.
{"series": "Guests in Zr, on the host's site", "what_changes": "the guest", "about": "These values are gathered from the members' own records, and the series may have further members that aren't given here. A pair of members is compared in the methods that have both. The methods disagree on it if two put it in opposite orders, each by more than any stated margin, and it's otherwise too close to tell if one is within that margin. Signs are counted likewise. A percentage is null where the mean size is within the margin. Agreement between methods doesn't show that they're right.", "quantities": [{"quantity": "the solution energy from the guest's element, with the replaced atom going to its own pure element, in eV", "methods_and_checks": ["Calculated in the DFT code at 0 K, at r²SCAN's structures, which began from a learned potential's search. The other methods are single points. These solution energies haven't been checked against measurements."], "members": [{"member": "Li", "r²SCAN": 0.77, "PBEsol": 0.68, "RPBE": 0.64, "optB86b-vdW": 0.69}, {"member": "Be", "r²SCAN": 0.8, "PBEsol": 0.69, "RPBE": 0.76, "optB86b-vdW": 0.69}, {"member": "Na", "r²SCAN": 1.68, "PBEsol": 1.66, "RPBE": 1.62, "optB86b-vdW": 1.62}, {"member": "Mg", "r²SCAN": 0.12, "PBEsol": 0.12, "RPBE": 0.11, "optB86b-vdW": 0.13}, {"member": "Al", "r²SCAN": -0.86, "PBEsol": -0.87, "RPBE": -0.79, "optB86b-vdW": -0.85}, {"member": "Si", "r²SCAN": -0.95, "PBEsol": -1.23, "RPBE": -0.88, "optB86b-vdW": -1.07}, {"member": "K", "r²SCAN": 3.39, "PBEsol": 3.24, "RPBE": 3.42, "optB86b-vdW": 3.14}, {"member": "Ca", "r²SCAN": 1.07, "PBEsol": 1.0, "RPBE": 1.06, "optB86b-vdW": 0.94}, {"member": "Sc", "r²SCAN": -0.16, "PBEsol": -0.14, "RPBE": -0.13, "optB86b-vdW": -0.15}, {"member": "Ti", "r²SCAN": 0.21, "PBEsol": 0.19, "RPBE": 0.18, "optB86b-vdW": 0.19}, {"member": "V", "r²SCAN": 0.8, "PBEsol": 1.09, "RPBE": 0.91, "optB86b-vdW": 1.04}, {"member": "Cr", "r²SCAN": 0.8, "PBEsol": 1.33, "RPBE": 0.96, "optB86b-vdW": 1.21}, {"member": "Mn", "r²SCAN": 0.19, "PBEsol": 0.83, "RPBE": 0.46, "optB86b-vdW": 0.7}, {"member": "Fe", "r²SCAN": 0.97, "PBEsol": 1.06, "RPBE": 0.9, "optB86b-vdW": 0.98}, {"member": "Co", "r²SCAN": 0.88, "PBEsol": 0.94, "RPBE": 0.83, "optB86b-vdW": 0.87}, {"member": "Ni", "r²SCAN": 0.75, "PBEsol": 0.49, "RPBE": 0.47, "optB86b-vdW": 0.44}, {"member": "Cu", "r²SCAN": 0.57, "PBEsol": 0.42, "RPBE": 0.39, "optB86b-vdW": 0.38}, {"member": "Zn", "r²SCAN": -0.15, "PBEsol": -0.22, "RPBE": -0.16, "optB86b-vdW": -0.22}, {"member": "Ga", "r²SCAN": -0.9, "PBEsol": -0.98, "RPBE": -0.8, "optB86b-vdW": -0.92}, {"member": "Ge", "r²SCAN": -1.06, "PBEsol": -1.28, "RPBE": -0.95, "optB86b-vdW": -1.18}, {"member": "Y", "r²SCAN": 0.27, "PBEsol": 0.25, "RPBE": 0.28, "optB86b-vdW": 0.24}, {"member": "Nb", "r²SCAN": 0.68, "PBEsol": 0.65, "RPBE": 0.63, "optB86b-vdW": 0.63}, {"member": "Mo", "r²SCAN": 1.24, "PBEsol": 1.13, "RPBE": 1.12, "optB86b-vdW": 1.09}, {"member": "Ru", "r²SCAN": 0.17, "PBEsol": 0.22, "RPBE": 0.12, "optB86b-vdW": 0.15}, {"member": "Pd", "r²SCAN": -0.51, "PBEsol": -0.65, "RPBE": -0.6, "optB86b-vdW": -0.67}, {"member": "Ag", "r²SCAN": 0.26, "PBEsol": 0.06, "RPBE": 0.16, "optB86b-vdW": 0.08}, {"member": "Cd", "r²SCAN": -0.16, "PBEsol": -0.22, "RPBE": -0.07, "optB86b-vdW": -0.19}, {"member": "In", "r²SCAN": -0.87, "PBEsol": -0.82, "RPBE": -0.59, "optB86b-vdW": -0.72}, {"member": "Sn", "r²SCAN": -1.42, "PBEsol": -1.39, "RPBE": -1.17, "optB86b-vdW": -1.28}, {"member": "Sb", "r²SCAN": -1.54, "PBEsol": -1.6, "RPBE": -1.29, "optB86b-vdW": -1.47}, {"member": "La", "r²SCAN": 0.78, "PBEsol": 0.68, "RPBE": 0.77, "optB86b-vdW": 0.7}, {"member": "Hf", "r²SCAN": 0.01, "PBEsol": 0.0, "RPBE": 0.0, "optB86b-vdW": 0.0}, {"member": "Ta", "r²SCAN": 0.72, "PBEsol": 0.66, "RPBE": 0.64, "optB86b-vdW": 0.64}, {"member": "W", "r²SCAN": 1.58, "PBEsol": 1.41, "RPBE": 1.42, "optB86b-vdW": 1.36}, {"member": "Re", "r²SCAN": 0.92, "PBEsol": 0.86, "RPBE": 0.89, "optB86b-vdW": 0.79}, {"member": "Os", "r²SCAN": 0.33, "PBEsol": 0.41, "RPBE": 0.33, "optB86b-vdW": 0.3}, {"member": "Ir", "r²SCAN": -0.73, "PBEsol": -0.59, "RPBE": -0.67, "optB86b-vdW": -0.69}, {"member": "Pt", "r²SCAN": -1.24, "PBEsol": -1.26, "RPBE": -1.19, "optB86b-vdW": -1.3}, {"member": "Au", "r²SCAN": -0.73, "PBEsol": -0.85, "RPBE": -0.72, "optB86b-vdW": -0.84}, {"member": "Bi", "r²SCAN": -0.73, "PBEsol": -0.82, "RPBE": -0.5, "optB86b-vdW": -0.7}], "agreement": {"margin": 0.05, "PBEsol against r²SCAN": {"on_each_member's_sign": {"agree": 39, "disagree": 0, "too_close_to_tell": 1}, "on_each_pair's_order": {"agree": 704, "disagree": 23, "too_close_to_tell": 53}, "mean_difference": -0.02, "mean_absolute_difference_as_percent_of_the_mean_size": 14.9, "mean_absolute_difference_in_changes_between_members_as_percent_of_their_mean_size": 15.7}, "RPBE against r²SCAN": {"on_each_member's_sign": {"agree": 39, "disagree": 0, "too_close_to_tell": 1}, "on_each_pair's_order": {"agree": 723, "disagree": 12, "too_close_to_tell": 45}, "mean_difference": 0.0152, "mean_absolute_difference_as_percent_of_the_mean_size": 11.7, "mean_absolute_difference_in_changes_between_members_as_percent_of_their_mean_size": 12.8}, "optB86b-vdW against r²SCAN": {"on_each_member's_sign": {"agree": 39, "disagree": 0, "too_close_to_tell": 1}, "on_each_pair's_order": {"agree": 710, "disagree": 19, "too_close_to_tell": 51}, "mean_difference": -0.03, "mean_absolute_difference_as_percent_of_the_mean_size": 14.0, "mean_absolute_difference_in_changes_between_members_as_percent_of_their_mean_size": 14.5}}}, {"quantity": "the migration barrier of the guest and a vacancy as a pair, along the easiest direction, in eV", "methods_and_checks": ["Calculated in the DFT code at 0 K, at r²SCAN's structures, which began from a learned potential's search. The other methods are single points. In metals, solutes' activation energies by vacancies were on average 6% off the measured ones, and their differences 74%. That misses our mark for the differences."], "members": [{"member": "Li", "r²SCAN": 0.6, "PBEsol": 0.54, "RPBE": 0.56, "optB86b-vdW": 0.53}, {"member": "Be", "r²SCAN": 1.0, "PBEsol": 1.0, "RPBE": 0.9, "optB86b-vdW": 0.94}, {"member": "Na", "r²SCAN": 0.77, "PBEsol": 0.63, "RPBE": 0.73, "optB86b-vdW": 0.65}, {"member": "Mg", "r²SCAN": 0.82, "PBEsol": 0.67, "RPBE": 0.72, "optB86b-vdW": 0.67}, {"member": "Al", "r²SCAN": 1.13, "PBEsol": 1.07, "RPBE": 1.01, "optB86b-vdW": 1.01}, {"member": "Si", "r²SCAN": 1.26, "PBEsol": 1.33, "RPBE": 1.15, "optB86b-vdW": 1.24}, {"member": "K", "r²SCAN": 1.05, "PBEsol": 0.95, "RPBE": 0.97, "optB86b-vdW": 0.94}, {"member": "Ca", "r²SCAN": 0.82, "PBEsol": 0.7, "RPBE": 0.76, "optB86b-vdW": 0.71}, {"member": "Sc", "r²SCAN": 0.75, "PBEsol": 0.6, "RPBE": 0.67, "optB86b-vdW": 0.62}, {"member": "Ti", "r²SCAN": 0.82, "PBEsol": 0.82, "RPBE": 0.84, "optB86b-vdW": 0.82}, {"member": "V", "r²SCAN": 0.68, "PBEsol": 0.68, "RPBE": 0.65, "optB86b-vdW": 0.66}, {"member": "Cr", "r²SCAN": 0.81, "PBEsol": 0.79, "RPBE": 0.74, "optB86b-vdW": 0.76}, {"member": "Mn", "r²SCAN": 0.98, "PBEsol": 0.9, "RPBE": 0.85, "optB86b-vdW": 0.87}, {"member": "Fe", "r²SCAN": 0.88, "PBEsol": 0.72, "RPBE": 0.68, "optB86b-vdW": 0.69}, {"member": "Co", "note": "Its own record lists a doubt.", "r²SCAN": 0.85, "PBEsol": 0.78, "RPBE": 0.69, "optB86b-vdW": 0.73}, {"member": "Ni", "r²SCAN": 0.79, "PBEsol": 0.79, "RPBE": 0.68, "optB86b-vdW": 0.73}, {"member": "Cu", "r²SCAN": 0.86, "PBEsol": 0.86, "RPBE": 0.73, "optB86b-vdW": 0.81}, {"member": "Zn", "r²SCAN": 0.9, "PBEsol": 0.88, "RPBE": 0.77, "optB86b-vdW": 0.83}, {"member": "Ga", "r²SCAN": 0.95, "PBEsol": 0.96, "RPBE": 0.81, "optB86b-vdW": 0.89}, {"member": "Ge", "r²SCAN": 1.07, "PBEsol": 1.12, "RPBE": 0.94, "optB86b-vdW": 1.04}, {"member": "Y", "r²SCAN": 0.76, "PBEsol": 0.6, "RPBE": 0.68, "optB86b-vdW": 0.61}, {"member": "Zr (the host's own)", "r²SCAN": 0.67, "PBEsol": 0.49, "RPBE": 0.61, "optB86b-vdW": 0.52}, {"member": "Nb", "r²SCAN": 0.74, "PBEsol": 0.6, "RPBE": 0.67, "optB86b-vdW": 0.61}, {"member": "Mo", "note": "Its own record lists a doubt.", "r²SCAN": 0.67, "PBEsol": 0.63, "RPBE": 0.6, "optB86b-vdW": 0.61}, {"member": "Ru", "r²SCAN": 0.9, "PBEsol": 0.96, "RPBE": 0.76, "optB86b-vdW": 0.91}, {"member": "Pd", "r²SCAN": 0.86, "PBEsol": 0.87, "RPBE": 0.72, "optB86b-vdW": 0.83}, {"member": "Ag", "r²SCAN": 0.86, "PBEsol": 0.85, "RPBE": 0.73, "optB86b-vdW": 0.81}, {"member": "Cd", "r²SCAN": 0.83, "PBEsol": 0.78, "RPBE": 0.75, "optB86b-vdW": 0.75}, {"member": "In", "r²SCAN": 0.85, "PBEsol": 0.79, "RPBE": 0.74, "optB86b-vdW": 0.76}, {"member": "Sn", "r²SCAN": 0.96, "PBEsol": 0.93, "RPBE": 0.83, "optB86b-vdW": 0.88}, {"member": "Sb", "r²SCAN": 1.07, "PBEsol": 1.07, "RPBE": 0.94, "optB86b-vdW": 1.0}, {"member": "La", "r²SCAN": 0.93, "PBEsol": 0.8, "RPBE": 0.83, "optB86b-vdW": 0.79}, {"member": "Hf", "r²SCAN": 0.95, "PBEsol": 0.73, "RPBE": 0.85, "optB86b-vdW": 0.75}, {"member": "Ta", "r²SCAN": 1.0, "PBEsol": 0.83, "RPBE": 0.92, "optB86b-vdW": 0.83}, {"member": "W", "r²SCAN": 0.89, "PBEsol": 0.79, "RPBE": 0.81, "optB86b-vdW": 0.77}, {"member": "Re", "r²SCAN": 1.14, "PBEsol": 1.12, "RPBE": 1.02, "optB86b-vdW": 1.07}, {"member": "Os", "r²SCAN": 1.18, "PBEsol": 1.23, "RPBE": 1.0, "optB86b-vdW": 1.16}, {"member": "Ir", "r²SCAN": 1.02, "PBEsol": 1.08, "RPBE": 0.86, "optB86b-vdW": 1.01}, {"member": "Pt", "r²SCAN": 0.97, "PBEsol": 1.01, "RPBE": 0.81, "optB86b-vdW": 0.94}, {"member": "Au", "r²SCAN": 0.91, "PBEsol": 0.93, "RPBE": 0.77, "optB86b-vdW": 0.88}, {"member": "Bi", "r²SCAN": 0.79, "PBEsol": 0.76, "RPBE": 0.7, "optB86b-vdW": 0.72}], "agreement": {"margin": 0.05, "PBEsol against r²SCAN": {"on_each_member's_sign": {"agree": 41, "disagree": 0}, "on_each_pair's_order": {"agree": 567, "disagree": 20, "too_close_to_tell": 233}, "mean_difference": -0.0512, "mean_absolute_difference_as_percent_of_the_mean_size": 7.7, "mean_absolute_difference_in_changes_between_members_as_percent_of_their_mean_size": 53.5}, "RPBE against r²SCAN": {"on_each_member's_sign": {"agree": 41, "disagree": 0}, "on_each_pair's_order": {"agree": 560, "disagree": 6, "too_close_to_tell": 254}, "mean_difference": -0.105, "mean_absolute_difference_as_percent_of_the_mean_size": 11.8, "mean_absolute_difference_in_changes_between_members_as_percent_of_their_mean_size": 29.3}, "optB86b-vdW against r²SCAN": {"on_each_member's_sign": {"agree": 41, "disagree": 0}, "on_each_pair's_order": {"agree": 581, "disagree": 7, "too_close_to_tell": 232}, "mean_difference": -0.0827, "mean_absolute_difference_as_percent_of_the_mean_size": 9.3, "mean_absolute_difference_in_changes_between_members_as_percent_of_their_mean_size": 36.7}}}, {"quantity": "the activation energy with equilibrium vacancies, in eV", "methods_and_checks": ["Calculated in the DFT code at 0 K, at r²SCAN's structures, which began from a learned potential's search. The other methods are single points. In metals, solutes' activation energies by vacancies were on average 6% off the measured ones, and their differences 74%. That misses our mark for the differences."], "members": [{"member": "Li", "r²SCAN": 2.83, "PBEsol": 2.66, "RPBE": 2.56, "optB86b-vdW": 2.65}, {"member": "Be", "r²SCAN": 3.28, "PBEsol": 3.17, "RPBE": 2.95, "optB86b-vdW": 3.09}, {"member": "Na", "r²SCAN": 2.85, "PBEsol": 2.61, "RPBE": 2.58, "optB86b-vdW": 2.63}, {"member": "Mg", "r²SCAN": 3.08, "PBEsol": 2.82, "RPBE": 2.75, "optB86b-vdW": 2.81}, {"member": "Al", "r²SCAN": 3.43, "PBEsol": 3.26, "RPBE": 3.08, "optB86b-vdW": 3.19}, {"member": "Si", "r²SCAN": 3.38, "PBEsol": 3.36, "RPBE": 3.06, "optB86b-vdW": 3.25}, {"member": "K", "r²SCAN": 2.67, "PBEsol": 2.52, "RPBE": 2.4, "optB86b-vdW": 2.52}, {"member": "Ca", "r²SCAN": 2.85, "PBEsol": 2.62, "RPBE": 2.57, "optB86b-vdW": 2.63}, {"member": "Sc", "r²SCAN": 3.05, "PBEsol": 2.78, "RPBE": 2.73, "optB86b-vdW": 2.8}, {"member": "Ti", "r²SCAN": 3.09, "PBEsol": 2.98, "RPBE": 2.88, "optB86b-vdW": 2.98}, {"member": "V", "r²SCAN": 2.88, "PBEsol": 2.82, "RPBE": 2.66, "optB86b-vdW": 2.8}, {"member": "Cr", "r²SCAN": 3.06, "PBEsol": 2.97, "RPBE": 2.79, "optB86b-vdW": 2.93}, {"member": "Mn", "r²SCAN": 3.27, "PBEsol": 3.09, "RPBE": 2.91, "optB86b-vdW": 3.05}, {"member": "Fe", "r²SCAN": 3.12, "PBEsol": 2.84, "RPBE": 2.68, "optB86b-vdW": 2.79}, {"member": "Co", "note": "Its own record lists a doubt.", "r²SCAN": 2.97, "PBEsol": 2.76, "RPBE": 2.6, "optB86b-vdW": 2.72}, {"member": "Ni", "r²SCAN": 2.88, "PBEsol": 2.81, "RPBE": 2.57, "optB86b-vdW": 2.75}, {"member": "Cu", "r²SCAN": 3.07, "PBEsol": 2.97, "RPBE": 2.73, "optB86b-vdW": 2.91}, {"member": "Zn", "r²SCAN": 3.15, "PBEsol": 3.03, "RPBE": 2.78, "optB86b-vdW": 2.96}, {"member": "Ga", "r²SCAN": 3.19, "PBEsol": 3.1, "RPBE": 2.83, "optB86b-vdW": 3.02}, {"member": "Ge", "r²SCAN": 3.17, "PBEsol": 3.13, "RPBE": 2.83, "optB86b-vdW": 3.04}, {"member": "Y", "r²SCAN": 2.89, "PBEsol": 2.62, "RPBE": 2.59, "optB86b-vdW": 2.63}, {"member": "Zr (the host's own)", "r²SCAN": 2.96, "PBEsol": 2.67, "RPBE": 2.66, "optB86b-vdW": 2.68}, {"member": "Nb", "r²SCAN": 2.94, "PBEsol": 2.71, "RPBE": 2.65, "optB86b-vdW": 2.71}, {"member": "Mo", "note": "Its own record lists a doubt.", "r²SCAN": 2.77, "PBEsol": 2.6, "RPBE": 2.49, "optB86b-vdW": 2.59}, {"member": "Ru", "r²SCAN": 2.94, "PBEsol": 2.83, "RPBE": 2.62, "optB86b-vdW": 2.79}, {"member": "Pd", "r²SCAN": 3.01, "PBEsol": 2.93, "RPBE": 2.67, "optB86b-vdW": 2.88}, {"member": "Ag", "r²SCAN": 3.05, "PBEsol": 2.95, "RPBE": 2.69, "optB86b-vdW": 2.9}, {"member": "Cd", "r²SCAN": 3.04, "PBEsol": 2.9, "RPBE": 2.73, "optB86b-vdW": 2.85}, {"member": "In", "r²SCAN": 3.08, "PBEsol": 2.94, "RPBE": 2.73, "optB86b-vdW": 2.88}, {"member": "Sn", "r²SCAN": 3.13, "PBEsol": 3.03, "RPBE": 2.79, "optB86b-vdW": 2.96}, {"member": "Sb", "r²SCAN": 3.1, "PBEsol": 3.04, "RPBE": 2.78, "optB86b-vdW": 2.96}, {"member": "La", "r²SCAN": 2.74, "PBEsol": 2.51, "RPBE": 2.46, "optB86b-vdW": 2.51}, {"member": "Hf", "r²SCAN": 3.23, "PBEsol": 2.9, "RPBE": 2.89, "optB86b-vdW": 2.91}, {"member": "Ta", "r²SCAN": 3.21, "PBEsol": 2.95, "RPBE": 2.9, "optB86b-vdW": 2.94}, {"member": "W", "r²SCAN": 2.98, "PBEsol": 2.79, "RPBE": 2.69, "optB86b-vdW": 2.76}, {"member": "Re", "r²SCAN": 3.08, "PBEsol": 2.94, "RPBE": 2.78, "optB86b-vdW": 2.9}, {"member": "Os", "r²SCAN": 3.12, "PBEsol": 2.99, "RPBE": 2.78, "optB86b-vdW": 2.94}, {"member": "Ir", "r²SCAN": 3.07, "PBEsol": 2.94, "RPBE": 2.72, "optB86b-vdW": 2.89}, {"member": "Pt", "r²SCAN": 3.05, "PBEsol": 3.0, "RPBE": 2.7, "optB86b-vdW": 2.94}, {"member": "Au", "r²SCAN": 3.06, "PBEsol": 3.0, "RPBE": 2.7, "optB86b-vdW": 2.93}, {"member": "Bi", "r²SCAN": 2.76, "PBEsol": 2.69, "RPBE": 2.49, "optB86b-vdW": 2.62}], "agreement": {"margin": 0.05, "PBEsol against r²SCAN": {"on_each_member's_sign": {"agree": 41, "disagree": 0}, "on_each_pair's_order": {"agree": 571, "disagree": 28, "too_close_to_tell": 221}, "mean_difference": -0.152, "mean_absolute_difference_as_percent_of_the_mean_size": 5.0, "mean_absolute_difference_in_changes_between_members_as_percent_of_their_mean_size": 48.6}, "RPBE against r²SCAN": {"on_each_member's_sign": {"agree": 41, "disagree": 0}, "on_each_pair's_order": {"agree": 591, "disagree": 3, "too_close_to_tell": 226}, "mean_difference": -0.318, "mean_absolute_difference_as_percent_of_the_mean_size": 10.5, "mean_absolute_difference_in_changes_between_members_as_percent_of_their_mean_size": 25.1}, "optB86b-vdW against r²SCAN": {"on_each_member's_sign": {"agree": 41, "disagree": 0}, "on_each_pair's_order": {"agree": 574, "disagree": 13, "too_close_to_tell": 233}, "mean_difference": -0.19, "mean_absolute_difference_as_percent_of_the_mean_size": 6.3, "mean_absolute_difference_in_changes_between_members_as_percent_of_their_mean_size": 35.1}}}, {"quantity": "the binding energy of the lowest pair of the guest and a vacancy, positive where they attract, in eV", "methods_and_checks": ["Calculated in the DFT code at 0 K, at r²SCAN's structures, which began from a learned potential's search. The other methods are single points. In metals, solutes' activation energies by vacancies were on average 6% off the measured ones, and their differences 74%. That misses our mark for the differences."], "members": [{"member": "Li", "r²SCAN": 0.07, "PBEsol": 0.06, "RPBE": 0.06, "optB86b-vdW": 0.05}, {"member": "Be", "r²SCAN": 0.01, "PBEsol": 0.01, "RPBE": 0.0, "optB86b-vdW": 0.01}, {"member": "Na", "r²SCAN": 0.21, "PBEsol": 0.2, "RPBE": 0.2, "optB86b-vdW": 0.19}, {"member": "Mg", "r²SCAN": 0.03, "PBEsol": 0.03, "RPBE": 0.03, "optB86b-vdW": 0.03}, {"member": "Al", "r²SCAN": -0.02, "PBEsol": -0.01, "RPBE": -0.01, "optB86b-vdW": -0.01}, {"member": "Si", "r²SCAN": 0.17, "PBEsol": 0.15, "RPBE": 0.14, "optB86b-vdW": 0.16}, {"member": "K", "r²SCAN": 0.68, "PBEsol": 0.61, "RPBE": 0.62, "optB86b-vdW": 0.59}, {"member": "Ca", "r²SCAN": 0.26, "PBEsol": 0.26, "RPBE": 0.25, "optB86b-vdW": 0.24}, {"member": "Sc", "r²SCAN": -0.01, "PBEsol": -0.01, "RPBE": 0.0, "optB86b-vdW": -0.01}, {"member": "Ti", "r²SCAN": 0.02, "PBEsol": 0.01, "RPBE": 0.01, "optB86b-vdW": 0.01}, {"member": "V", "r²SCAN": 0.09, "PBEsol": 0.03, "RPBE": 0.04, "optB86b-vdW": 0.03}, {"member": "Cr", "r²SCAN": 0.04, "PBEsol": 0.0, "RPBE": 0.0, "optB86b-vdW": 0.0}, {"member": "Mn", "r²SCAN": 0.01, "PBEsol": -0.01, "RPBE": -0.01, "optB86b-vdW": -0.01}, {"member": "Fe", "r²SCAN": 0.05, "PBEsol": 0.06, "RPBE": 0.05, "optB86b-vdW": 0.06}, {"member": "Co", "note": "Its own record lists a doubt.", "r²SCAN": 0.18, "PBEsol": 0.19, "RPBE": 0.15, "optB86b-vdW": 0.18}, {"member": "Ni", "r²SCAN": 0.21, "PBEsol": 0.16, "RPBE": 0.17, "optB86b-vdW": 0.15}, {"member": "Cu", "r²SCAN": 0.08, "PBEsol": 0.06, "RPBE": 0.06, "optB86b-vdW": 0.07}, {"member": "Zn", "r²SCAN": 0.04, "PBEsol": 0.03, "RPBE": 0.03, "optB86b-vdW": 0.03}, {"member": "Ga", "r²SCAN": 0.05, "PBEsol": 0.03, "RPBE": 0.03, "optB86b-vdW": 0.04}, {"member": "Ge", "r²SCAN": 0.2, "PBEsol": 0.17, "RPBE": 0.15, "optB86b-vdW": 0.17}, {"member": "Y", "r²SCAN": 0.16, "PBEsol": 0.16, "RPBE": 0.14, "optB86b-vdW": 0.15}, {"member": "Nb", "r²SCAN": 0.1, "PBEsol": 0.07, "RPBE": 0.07, "optB86b-vdW": 0.07}, {"member": "Mo", "note": "Its own record lists a doubt.", "r²SCAN": 0.2, "PBEsol": 0.2, "RPBE": 0.16, "optB86b-vdW": 0.19}, {"member": "Ru", "r²SCAN": 0.25, "PBEsol": 0.31, "RPBE": 0.19, "optB86b-vdW": 0.28}, {"member": "Pd", "r²SCAN": 0.14, "PBEsol": 0.12, "RPBE": 0.1, "optB86b-vdW": 0.12}, {"member": "Ag", "r²SCAN": 0.1, "PBEsol": 0.08, "RPBE": 0.09, "optB86b-vdW": 0.08}, {"member": "Cd", "r²SCAN": 0.08, "PBEsol": 0.06, "RPBE": 0.08, "optB86b-vdW": 0.06}, {"member": "In", "r²SCAN": 0.06, "PBEsol": 0.04, "RPBE": 0.05, "optB86b-vdW": 0.04}, {"member": "Sn", "r²SCAN": 0.12, "PBEsol": 0.08, "RPBE": 0.1, "optB86b-vdW": 0.1}, {"member": "Sb", "r²SCAN": 0.26, "PBEsol": 0.2, "RPBE": 0.22, "optB86b-vdW": 0.21}, {"member": "La", "r²SCAN": 0.48, "PBEsol": 0.47, "RPBE": 0.41, "optB86b-vdW": 0.44}, {"member": "Hf", "r²SCAN": 0.01, "PBEsol": 0.01, "RPBE": 0.01, "optB86b-vdW": 0.01}, {"member": "Ta", "r²SCAN": 0.09, "PBEsol": 0.06, "RPBE": 0.07, "optB86b-vdW": 0.06}, {"member": "W", "r²SCAN": 0.2, "PBEsol": 0.18, "RPBE": 0.17, "optB86b-vdW": 0.17}, {"member": "Re", "r²SCAN": 0.36, "PBEsol": 0.36, "RPBE": 0.29, "optB86b-vdW": 0.34}, {"member": "Os", "r²SCAN": 0.36, "PBEsol": 0.42, "RPBE": 0.27, "optB86b-vdW": 0.39}, {"member": "Ir", "r²SCAN": 0.24, "PBEsol": 0.31, "RPBE": 0.19, "optB86b-vdW": 0.29}, {"member": "Pt", "r²SCAN": 0.21, "PBEsol": 0.18, "RPBE": 0.16, "optB86b-vdW": 0.17}, {"member": "Au", "r²SCAN": 0.15, "PBEsol": 0.11, "RPBE": 0.12, "optB86b-vdW": 0.12}, {"member": "Bi", "r²SCAN": 0.32, "PBEsol": 0.25, "RPBE": 0.27, "optB86b-vdW": 0.26}], "agreement": {"margin": 0.05, "PBEsol against r²SCAN": {"on_each_member's_sign": {"agree": 27, "disagree": 0, "too_close_to_tell": 13}, "on_each_pair's_order": {"agree": 519, "disagree": 2, "too_close_to_tell": 259}, "mean_difference": -0.014, "mean_absolute_difference_as_percent_of_the_mean_size": 15.8, "mean_absolute_difference_in_changes_between_members_as_percent_of_their_mean_size": 21.7}, "RPBE against r²SCAN": {"on_each_member's_sign": {"agree": 27, "disagree": 0, "too_close_to_tell": 13}, "on_each_pair's_order": {"agree": 529, "disagree": 0, "too_close_to_tell": 251}, "mean_difference": -0.0282, "mean_absolute_difference_as_percent_of_the_mean_size": 18.5, "mean_absolute_difference_in_changes_between_members_as_percent_of_their_mean_size": 17.7}, "optB86b-vdW against r²SCAN": {"on_each_member's_sign": {"agree": 26, "disagree": 0, "too_close_to_tell": 14}, "on_each_pair's_order": {"agree": 528, "disagree": 0, "too_close_to_tell": 252}, "mean_difference": -0.0182, "mean_absolute_difference_as_percent_of_the_mean_size": 15.7, "mean_absolute_difference_in_changes_between_members_as_percent_of_their_mean_size": 18.8}}}]}